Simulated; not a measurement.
{"step": "N2O* → N2* + O*", "covered_by": "hfac*, 2 in the cell, or 1.3 a nm²", "abbreviations": {"hfac": "hexafluoroacetylacetonate, C5HO2F6"}, "face": "Rh(111)", "about": "Part of a network of reactions for the thermal atomic layer deposition of Rh on itself. The slab was cut from the crystal at rev-vdW-DF2's lattice (a = 3.811 Å), and is 6.6 Å thick, with its lowest 50% of atoms held. In rev-vdW-DF2's tests of this slab with Cl, CO and an adatom, a finer k-mesh than the energies' moved an energy of adsorption by up to 0.01 eV (0.6%), a wider cell (where the site was the same) by 0.04 eV (2.1%), and more held layers by 0.06 eV (3.0%), where the percentages are of those energies' mean size. The clean slab has no moment in rev-vdW-DF2, but r²SCAN+rVV10 has a magnetic state that is 3 meV an atom lower, which isn't used.", "method": "Plane-wave PAW DFT in our DFT code. rev-vdW-DF2 made the structures and vibrations, from starts that learned potentials proposed, and r²SCAN+rVV10, optB88-vdW and RPBE are single points on those structures. optB88-vdW is close kin to rev-vdW-DF2, so their agreement shows little. RPBE has no dispersion, so it binds large fragments too weakly, to the slab and to each other. A star marks what is adsorbed. Energies are electronic, with no zero-point energy unless they say so. PET-MAD ran with D3 dispersion. The slab is Rh100, with its lowest 50 atoms held, in a cell of 1.57 nm² by 25 Å, with a dipole correction. Its k-mesh is 2×2 shifted for structures and 3×3 for energies, which are extrapolated from a Gaussian smearing of 0.2 eV. Each energy had a search for lower electronic states. rev-vdW-DF2's also tested for a magnet, and the other methods have spin only where it found one. In a bond or a structure the slab's atoms are marked (s) and the layer's (l), and z is from the slab's highest atom under the layer alone. Atoms count as bonded within 1.22 times the sum of their covalent radii plus 0.1 Å, and hollows of different stacking aren't told apart. Wavenumbers are with the slab held still, so by the reduced mass the stretch of a bond to one of its atoms is too low, by up to about half where that atom is much the lighter. The layer is held still too, so the stretch of a heavy atom's bond to one of its light atoms can be several times too low. The layer's copies are spectators, and whatever the equation names is added to them. Every structure has that same count, which stay whole on the slab but are arranged anew, and its energy is taken against the layer alone, as its own search arranged it, which needn't be the lowest way. What is added can squeeze the spectators into the rest of a small cell, which can cost more than on a wide face at this coverage. Only a metal atom that is added, bare or in a complex, may bond to spectators, and not if one of its ligands is their like. Any other bond to one counts as another species, and so as another step. Whether such a layer would form, or last at a process's temperature, isn't tested here. Each reactant and product is at its lowest found, in a cell of its own with the whole layer. But N2O* was sought by landing the free molecule, so a lower form may lie behind a barrier. A path may pass through such a form, and the values still count from the given one.", "the_layer_alone_in_rev-vdW-DF2": {"copies_by_their_bonds": {"C to 1 Rh (×3); O to 1 Rh; O to 2 Rh": 2}}, "search": "The learned potential PET-MAD began 18 scans and 40 guesses with the bonds half made, tried tops in 112 further arrangements of the spectators, and refined the lowest. DFT tried 3 of its lowest paths, and a lower one may exist. Moves between sites, of the spectators too, are taken to be faster than the step.", "known_errors": ["Against 15 barriers of small molecules on Ru, Rh, Ir and NiAl, derived from measurements (three are those of functionals that match molecular beams, one of them RPBE), the mean absolute error was 0.41 eV (46% of the mean size) in rev-vdW-DF2, 0.50 (55%) in r²SCAN+rVV10, 0.35 (39%) in optB88-vdW and 0.16 (18%) in RPBE. On average rev-vdW-DF2 put the 7 from the gas 0.56 eV (77%) too low, the 5 splittings on the surface 0.29 eV (31%) too low and the 3 recombinations 0.28 eV (22%) too high. In rev-vdW-DF2, 29 differences between them of over 0.2 eV (0.87 on average) were 58% off, and 86% had the right sign. So rev-vdW-DF2 missed our pass mark (0.2 eV and 25%, with differences under 50% off and 85% right in sign). RPBE met it. Trends between faces are barely tested. No measured case had a halogen, a precursor or a large ligand, or was on Mo or a silicide.", "That check is of clean faces. Among spectators only two values were checked, water's binding among O on Ru and CO's barrier to burning among O on Rh (with 0.44 of a layer, against the measured 0.5), and the mean absolute error was 0.18 eV (20% of the mean size) in rev-vdW-DF2, 0.33 (37%) in r²SCAN+rVV10, 0.18 (21%) in optB88-vdW and 0.27 (30%) in RPBE. These are too few for a pass.", "A lower arrangement may exist. A fragment that is no step's reactant has seldom had such a start.", "Of 161 random states and tops on covered faces, a search twice as long from another seed found one lower by over 0.1 eV for 29 (18%), by 1.12 eV at most, and only a higher one for 25. It found one for 1 of the 2 that had none.", "In 14 random cases with no spin in the narrower cells, VASP's r²SCAN+rVV10 gave the saddles' heights over their two ends within 0.008 eV of this program's on average (1.0% of their mean size), and 0.04 eV at worst."], "outcome": "The top is a saddle that was converged on DFT's forces, with a negative curvature along its mode. DFT relaxations from its two sides gave the structures before and after it. Those could stop at 0.05 eV/Å, so either may be a shelf and no true minimum.", "top_above_the_reactants_eV": {"covered": {"rev-vdW-DF2": 0.09, "r²SCAN+rVV10": 0.13, "optB88-vdW": 0.07, "RPBE": 0.1, "range": "0.06 eV, of values near zero (0.06 eV without RPBE)"}, "clean": {"rev-vdW-DF2": 0.21, "r²SCAN+rVV10": 0.24, "optB88-vdW": 0.1, "RPBE": 0.17}}, "top_above_the_free_molecule_eV": {"covered": {"rev-vdW-DF2": -0.39, "r²SCAN+rVV10": -0.55, "optB88-vdW": -0.5, "RPBE": 0.57, "range": "1.12 eV, 223% of their mean size (0.16 eV without RPBE)", "signs": "differ, but only by RPBE's"}, "clean": {"rev-vdW-DF2": -0.39, "r²SCAN+rVV10": -0.55, "optB88-vdW": -0.47, "RPBE": 0.39}}, "top_above_the_products_eV": {"covered": {"rev-vdW-DF2": 2.75, "r²SCAN+rVV10": 2.96, "optB88-vdW": 2.76, "RPBE": 2.76, "range": "0.21 eV, 7% of their mean size (0.21 eV without RPBE)"}, "clean": {"rev-vdW-DF2": 2.73, "r²SCAN+rVV10": 2.94, "optB88-vdW": 2.75, "RPBE": 2.74}}, "reaction_energy_eV": {"covered": {"rev-vdW-DF2": -2.65, "r²SCAN+rVV10": -2.83, "optB88-vdW": -2.69, "RPBE": -2.65, "range": "0.18 eV, 7% of their mean size (0.18 eV without RPBE)", "signs": "agree"}, "clean": {"rev-vdW-DF2": -2.52, "r²SCAN+rVV10": -2.7, "optB88-vdW": -2.65, "RPBE": -2.58}}, "rise_of_the_top_from_the_clean_face_eV": {"rev-vdW-DF2": 0.0, "r²SCAN+rVV10": 0.0, "optB88-vdW": -0.03, "RPBE": 0.18, "range": "0.21 eV, of values near zero (0.03 eV without RPBE)", "signs": "too near zero to tell"}, "entrance": "PET-MAD pressed the molecule through the layer onto the slab and lifted it off in several ways, and DFT relaxed only the highest point of the lowest one or two, with the height of its centre held and springs that keep its bonds from stretching far, which can raise it. A point whose layer then moved by over 0.8 Å is passed over, so the easiest way in may be lower. It lay 6.5 Å from the slab, and at -0.07 eV against the free molecule in rev-vdW-DF2. So no clear barrier over the gas was seen, but the potential may hide one further in.", "rates": {"about": "By transition-state theory, at kT/h over the highest in free energy of the top and the two sides, with no tunnelling, diffusion or count of equivalent paths. Where two fragments meet, a constant is per site, and is to be multiplied by both coverages. The adsorbate's atoms vibrate harmonically on a rigid slab, with imaginary modes and those under 50 cm⁻¹ raised to that, which understates the entropy of what is loosely bound. They leave out the layer's own vibrations and the entropy of its arrangements.", "°C": [200, 300, 400], "forward": {"rev-vdW-DF2_zero_point_change_to_the_top_eV": -0.04, "rev-vdW-DF2_prefactor_over_the_top_at_300_°C_per_s": "8.6e+12", "log10_rate_constant_per_s": {"rev-vdW-DF2": [12.3, 12.4, 12.5], "r²SCAN+rVV10": [11.9, 12.2, 12.3], "optB88-vdW": [12.5, 12.6, 12.7], "RPBE": [12.2, 12.3, 12.5], "range": [0.6, 0.4, 0.4], "range_without_RPBE": [0.6, 0.4, 0.4]}}, "backward": {"rev-vdW-DF2_zero_point_change_to_the_top_eV": -0.04, "rev-vdW-DF2_prefactor_over_the_top_at_300_°C_per_s": "4.5e+12", "log10_rate_constant_per_s": {"rev-vdW-DF2": [-16.2, -11.1, -7.6], "r²SCAN+rVV10": [-18.4, -13.0, -9.1], "optB88-vdW": [-16.3, -11.3, -7.7], "RPBE": [-16.3, -11.2, -7.6], "range": [2.2, 1.9, 1.5], "range_without_RPBE": [2.2, 1.9, 1.5]}}, "from_the_gas": {"about": "Of an ideal gas that is trapped at every collision, and then either leaves or takes this step, on 15 sites a nm². It assumes a free way to where the path begins, which may be a ready hole in the layer, so the real chance may be orders of magnitude lower.", "collisions_per_site_and_s_at_10_Pa": [12000.0, 11000.0, 10000.0], "log10_chance_per_collision_if_the_way_in_is_free": {"rev-vdW-DF2": [0.0, -0.1, -0.3], "r²SCAN+rVV10": [0.0, 0.0, 0.0], "optB88-vdW": [0.0, 0.0, -0.1], "RPBE": [-9.1, -8.0, -7.3], "range": [9.1, 8.0, 7.3], "range_without_RPBE": [0.0, 0.1, 0.3]}}}, "in_rev-vdW-DF2": {"apart": {"N2O*": "N to 1 Rh; O to 1 Rh", "N2*": "N to 1 Rh", "O*": "O to 3 Rh"}, "along_the_path": {"before": {"eV_against_the_top_on_the_structures_mesh": -0.09, "parting_N2–O3_Å": 1.33, "bonded": "N to 1 Rh; O to 1 Rh"}, "top": {"eV_against_the_top_on_the_structures_mesh": 0.0, "parting_N2–O3_Å": 1.55, "bonded": "N to 1 Rh; O to 1 Rh"}, "after": {"eV_against_the_top_on_the_structures_mesh": -1.23, "parting_N2–O3_Å": 3.2, "bonded": "N to 1 Rh; O to 1 Rh"}}, "at_the_top": {"bonds_to_the_slab_Å": {"N1–Rh(s)": [1.97], "O3–Rh(s)": [1.93]}, "own_bonds_Å": {"N1–N2": 1.18, "N2–O3": 1.55}, "bader_charge_e": -0.67, "bader_charges_e": {"N1": -0.26, "N2": 0.12, "O3": -0.54}, "work_function_eV": {"the_layer_alone": 5.93, "with_it": 6.08}, "wavenumbers_cm-1": "511i 102 130 163 338 368 464 585 1675", "to_the_nearest_spectators_Å": ["O3–H(l) 2.27", "O3–O(l) 3.03"], "structure_Å": "N1 0.00 0.00 1.81; N2 -0.96 0.06 2.48; O3 -2.34 0.10 1.77; Rh(s) 0.32 -0.06 -0.13; Rh(s) -2.39 -0.08 -0.15; H(l) -4.08 -1.23 2.37; O(l) -4.11 2.56 1.78"}}, "notes": ["Some of the clean face's values are from a cell of another width.", "In RPBE the reactant lies above the free molecule at this structure, so barriers and rates from that state mean little there."], "run_times": ["a search for a fragment's layers with the learned potential PET-MAD (184 atoms): 4,902 s on 16 vCPUs (AMD EPYC).", "anneals by molecular dynamics, and relaxations with a learned potential, and not DFT (128 atoms): 99 s on one shared H100.", "relaxations with a learned potential, and not DFT (128 atoms): 2 s on one shared H100.", "rev-vdW-DF2 relaxation of a slab in our DFT code, 5 runs (128 atoms): 119 to 428 s each on 16 vCPUs (AMD EPYC).", "rev-vdW-DF2 single point on a slab in our DFT code, with a search for lower electronic states, 4 runs (128 to 131 atoms): 104 to 2,424 s each on 16 vCPUs (AMD EPYC, Intel Xeon).", "a search for a fragment's poses with the learned potential PET-MAD (103 atoms): 685 s on 16 vCPUs (AMD EPYC).", "a search for a step's saddles with the learned potential PET-MAD, 2 runs (103 to 131 atoms): 1,545 to 2,566 s each on 16 vCPUs (AMD EPYC, Intel Xeon).", "a search for a fragment's poses among spectators with the learned potential PET-MAD (131 atoms): 919 s on 16 vCPUs (AMD EPYC).", "rev-vdW-DF2 search for a saddle and its ends in our DFT code, with the learned potential PET-MAD choosing the steps (131 atoms): 1,716 s on 16 vCPUs (AMD EPYC).", "r²SCAN+rVV10 single point on a slab in our DFT code, with a search for lower electronic states, 2 runs (128 to 131 atoms): 386 to 762 s each on 16 vCPUs (AMD EPYC, Intel Xeon).", "optB88-vdW single point on a slab in our DFT code, with a search for lower electronic states, 2 runs (128 to 131 atoms): 199 to 548 s each on 16 vCPUs (AMD EPYC, Intel Xeon).", "RPBE single point on a slab in our DFT code, with a search for lower electronic states, 2 runs (128 to 131 atoms): 91 to 99 s each on 16 vCPUs (AMD EPYC).", "rev-vdW-DF2 force constants of an adsorbate by finite differences in our DFT code (131 atoms): 638 s on 16 vCPUs (AMD EPYC)."]}